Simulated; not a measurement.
{"formula": "PdAg3Au8", "space_group": "P-1", "property": "plasma frequency and Fermi velocity", "method": {"name": "r²SCAN", "program": "The DFT code and BoltzTraP2 26.3.1", "known_error": "In our tests on 28 metals, its plasma frequencies missed the measured ones by 13% in the median and were mostly too high, most of all in the magnets Fe and FeSn, at 1.7 and 2.6 times the measured."}, "notes": ["BoltzTraP2 interpolated the bands from 12542 irreducible k-points. The sums over the Fermi surface are at 300 K, without spin–orbit coupling. The plasma frequency is Drude's, unscreened. All electrons are taken to have one mean free path λ, which isn't calculated. Correlations that make electrons heavier are left out."], "structure": {"cell": {"a": 5.021, "b": 5.021, "c": 8.72, "alpha": 107.33, "beta": 89.76, "gamma": 99.89}, "sites": [["Pd", "1a", 0, 0, 0], ["Ag", "1f", 0.5, 0, 0.5], ["Ag", "2i", 0.2517, 0.497, 0.2483], ["Au", "2i", 0.0024, 0.9994, 0.3308], ["Au", "2i", 0.2454, 0.4992, 0.9175], ["Au", "2i", 0.2498, 0.4987, 0.5825], ["Au", "2i", 0.498, 0.0007, 0.8354]], "relaxed_in": "r²SCAN", "starting_structure": "a calculated one from the Alexandria database"}, "values": {"plasma_frequency_eV": 7.24, "rms_fermi_velocity_1e5_m_per_s": 11.5, "resistivity_times_mean_free_path_1e-16_ohm_m2": 11.1, "lowest_plasma_frequency_eV": 6.44, "highest_plasma_frequency_eV": 7.91, "resistivity_times_mean_free_path_along_best_axis_1e-16_ohm_m2": 9.54, "resistivity_times_mean_free_path_along_worst_axis_1e-16_ohm_m2": 13.5}, "ground_state": {"method": "r²SCAN", "program": "dft", "energy_above_hull_meV_per_atom": 3, "magnetic_order": "none"}, "notes_on_the_results": {"notes": ["The plasma frequency is 7.91 eV at 26° from the normal to the ac plane, 7.29 at 23° from a and 6.44 at 17° from c, with a root mean square of 7.24. On their own k-mesh, these sums have 0.26 states per eV and atom at the Fermi level.", "The resistivity times λ is 9.54 × 10⁻¹⁶ Ω m² at 24° from the normal to the ac plane, 10.8 at 22° from a and 13.5 at 13° from c, with a harmonic mean of 11.1."]}, "run_times": {"this_property": ["r²SCAN single point with band energies, 31 runs (12 atoms, 240 k-points): from 27 s (bands at 203 k-points) to 56 s (bands at 728 k-points) on 16 vCPUs, summing to 21 min.", "BoltzTraP2, band interpolation and Boltzmann transport, 3 runs (12 atoms, 8 bands): from 15 s (203 irreducible k-points) to 25 s (1,460 irreducible k-points) on 4 vCPUs (Intel Xeon), summing to 57 s.", "BoltzTraP2, band interpolation and Boltzmann transport, 2 runs (12 atoms, 8 bands): 53 s (4,370 irreducible k-points) and 6.8 min (12,542 irreducible k-points) on 32 vCPUs (AMD EPYC).", "Together these used 9.7 vCPU-hours."]}}